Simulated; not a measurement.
{"formula": "LaRu2P2", "space_group": "I4/mmm", "property": "phonon-limited electrical resistivity", "method": {"name": "Harmonic phonons and their coupling to the electrons by linear response in r²SCAN, without spin–orbit coupling, and then the Boltzmann equation, whose result our own script scales to the converged plasma energy", "program": "dft", "known_error": "In our tests it gave 0.35 to 1.6 times the measured resistivities of 37 compounds, and typically 0.85 times."}, "notes": ["The mesh of phonons stands for a supercell 11 Å wide. The electrons' smearing of 0.4 eV, with which the phonons were calculated, can hide a weak charge-density wave. For the sums over the Fermi surface, the phonons and their coupling were interpolated onto a much denser mesh.", "The resistivity that is given without an axis is the inverse of the conductivity's mean over directions, the mean free path is a mean too, and the plasma energy a root mean square.", "In our tests on 20 superconductors, λ in r²SCAN was typically 1.5 times the value inferred from experiment."], "caution": "Some of these results are doubtful; see the notes after them.", "values": {"resistivity_300K_microohm_cm": 44, "resistivity_by_axis_300K_microohm_cm": {"a": 66, "c": 26}, "resistivity_rise_300K_percent_per_K": 0.36, "resistivity_77K_microohm_cm": 8.0, "resistivity_of_8nm_wire_along_best_of_three_axes_300K_microohm_cm": 32, "current_weighted_mean_free_path_300K_nm": 3.3, "drude_lifetime_300K_fs": 5.9, "electronic_thermal_conductivity_by_wiedemann_franz_300K_W_per_m_K": 17, "plasma_energy_eV": 4.4, "plasma_energy_by_axis_eV": {"a": 3.9, "c": 5.2}, "root_mean_square_fermi_speed_1e6_m_per_s": 0.49, "states_of_both_spins_at_fermi_level_per_eV_per_atom": 0.55, "electron_phonon_coupling_lambda": 0.67, "transport_electron_phonon_coupling": 0.78, "phonon_energy_below_which_half_of_the_transport_coupling_lies_meV": 10, "phonon_energy_below_which_half_of_the_resistivity_at_77K_lies_meV": 8.7}, "measured": ["Measured: resistivity 110 μΩ cm (in the basal plane, 300 K, as recorded in the Material Properties Open Database)."], "structure": {"cell": {"a": 4.027, "c": 10.958}, "sites": [["La", "2a", 0, 0, 0], ["Ru", "4d", 0, 0.5, 0.25], ["P", "4e", 0, 0, 0.3547]], "relaxed_in": "r²SCAN", "starting_structure": "a calculated one from the Materials Project"}, "ground_state": {"method": "r²SCAN", "program": "dft", "energy_above_hull_meV_per_atom": 0, "magnetic_order": "none"}, "notes_on_the_results": {"notes": ["In μΩ cm, the resistivity is 1207 times the transport coupling, λ_tr, over the square of the plasma energy in eV, times 0.95 for how fully 300 K excites the phonons, and times 0.93 for the rest: the current favours the states that scatter least, and the bands change within kT of the Fermi level. The rise with temperature and the value at 77 K are by Ziman's formula, which at 77 K lay 10 to 80% above the full Boltzmann equation in our tests.", "The wire is a square one along c, the best of three directions at right angles, whose walls scatter every electron diffusely. Wires in other directions may differ: in our two tests on cubic metals, they gave up to 7% more in NiAl, and about twice as much in ReO₃.", "The mean free path isn't scaled to the converged plasma energy, and its convergence with the mesh for the Fermi surface wasn't checked. With an eighth of the points on the mesh for the Fermi surface, the resistivity comes out within 1%, and the wire's differs by 1%. The full mesh's density of states is within 3% of the converged one. The phonons' own mesh wasn't refined. At q = (0.5, 0, 0.5) in the reciprocal axes of the cell that is given, where a distortion would double the primitive cell, the phonons are merely interpolated, so an instability there could be missed."]}, "run_times": {"this_property": ["r²SCAN single point, 2 runs (5 atoms): 4 s (128 k-points) and 7 s (972 k-points) on 4 vCPUs (Intel Xeon).", "r²SCAN relaxation (5 atoms, 512 k-points, 5 steps): 9 s on 4 vCPUs (Intel Xeon).", "r²SCAN DFPT electron–phonon coupling with its ground state, Boltzmann resistivity and Eliashberg equations (5 atoms, 432 k-points, 16-point q-mesh, 8,192-point fine k- and q-mesh): 28 min on 16 vCPUs (AMD EPYC).", "Together these used 7.5 vCPU-hours."]}}